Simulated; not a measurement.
{"formula": "MgHfZn6", "space_group": "Amm2", "property": "optical response and colour of a metal", "method": {"name": "r²SCAN", "program": "dft", "known_error": "In our tests on 21 metals, its reflectance near 633 nm missed the measured one by 4 percentage points in the median, but by 19 to 28 in copper, TiN and AuAl₂, and in an earlier test by 38 in VN."}, "notes": ["The spectrum is that of independent particles, without local fields or spin–orbit coupling. The free electrons' damping isn't calculated, but taken as 0.1 eV. The transitions between bands are smeared by 0.1 eV, and their lifetimes, which would smooth peaks and dips, are left out.", "A reflectance is a flat surface's at normal incidence, and the colour is that of its mirror reflection in daylight. They and ε are means over polarisations. The film is free-standing and has that mean ε, and the sunlight is AM1.5G. The sphere is far smaller than the wavelength, and a value for a range is a mean over photon energy. The dip is the lowest clear local minimum from 390 to 750 nm, and its place is only rough.", "The lowest plasmon is taken as the first energy at which ε₁ rises through zero with an ε₂ under 2, or under 5 if that zero is sharp. The strongest peak of energy loss can lie far higher. Over 8 eV ε₁ often grazes zero, so the plasmon can be many eV wide, and another zero could have counted. Its energy hasn't been tested against measurement."], "values": {"unscreened_plasma_energy_of_free_electrons_eV": 4.86, "least_unscreened_plasma_energy_over_polarisations_eV": 4.41, "polarisation_of_plasmon_and_onset": "along a", "lowest_plasmon_eV": 13.33, "interband_onset_eV": null, "reflectance_percent": {"450 nm": 61, "550 nm": 62, "633 nm": 61, "650 nm": 60}, "permittivity_at_633_nm": {"ε1": -2.4, "ε2": 29}, "dip_in_reflectance": {"wavelength_nm": 720, "reflectance_percent": 59}, "interband_ε2": {"0.5 eV": 90, "0.75 eV": 46, "1 eV": 35, "1.25 eV": 31, "1.5 eV": 31, "2 eV": 29, "3 eV": 16, "5 eV": 7.4}, "plasmonic_quality_−ε1/ε2_at_633_nm": 0.08, "colour_CIELAB": {"L*": 83, "a*": 0, "b*": 1, "C*": 1}, "sunlight_absorbed_by_an_opaque_piece_percent": 36, "daylight_through_a_10_nm_film_percent": 17, "width_of_hyperbolic_range_eV": 0.0, "absorption_of_a_small_sphere_in_water_um2_per_um3": {"400 to 700 nm": 12, "700 to 1350 nm": 4.6}, "mean_interband_ε2_from_800_to_2500_nm": 43}, "structure": {"cell": {"a": 4.242, "b": 6.406, "c": 9.273}, "sites": [["Mg", "2a", 0, 0, 0], ["Hf", "2b", 0.5, 0, 0.2536], ["Zn", "2a", 0, 0, 0.4465], ["Zn", "2b", 0.5, 0, 0.8028], ["Zn", "4d", 0, 0.2066, 0.7238], ["Zn", "4e", 0.5, 0.2061, 0.5309]], "relaxed_in": "r²SCAN", "starting_structure": "a calculated one from the Alexandria database"}, "ground_state": {"method": "r²SCAN", "program": "dft", "energy_above_hull_meV_per_atom": 51, "magnetic_order": "none"}, "notes_on_the_results": {"notes": ["The free electrons' plasma energy is 4.86 eV (5.4 along a, 4.4 along b and 4.7 along c). The plasmon is given for light polarised along a, where the crystal conducts best. That polarisation's ε₁ first rises through zero at 1.58 eV, but with an ε₂ of 19 that is too damped to count as a plasmon. The lowest zero that is sharp, or has little loss, is the plasmon at 13.33 eV.", "Up to 8 eV, the mean ε₂ of the transitions between bands has a local peak of 91 at 0.5 eV. For light polarised along a, the ε₂ of the transitions between bands is already over 1 at 0.3 eV, the lowest energy that is looked at, so no onset is given. A clear window, in which it stays under 1 just above the plasmon, is looked for only where the plasmon lies under 5 eV.", "At 633 nm, by axis, ε is 7.2 + 24i along a, −6.8 + 27i along b and −7.6 + 36i along c. Depending on the polarisation, it reflects 53% along a, 63% along b and 66% along c, a contrast of 14 points by the unrounded values.", "The absorption of a small sphere of it in water has no strong, clear peak between 0.5 and 5 eV, but rises to 57 μm² per μm³ by 5 eV. The sphere's plasmon needs ε₁ near −3.5 and a small ε₂.", "From 1.58 eV to 2.58 eV, ε₁ is negative for one polarisation and positive for another, and that is the widest of several such stretches. But to count as hyperbolic it has to be larger in size than ε₂ in both, and no such range is 0.05 eV wide. Within that stretch it comes nearest at 2.00 eV, where ε is 6.9 + 25i along a, −7.2 + 26i along b and −8.4 + 37i along c."]}, "run_times": {"this_property": ["r²SCAN single point with independent-particle optics (8 atoms, 480 k-points, 240-point k-mesh for the optics, 100 bands, k·p interpolation between the k-points): 92 s on 4 vCPUs (AMD EPYC)."]}}